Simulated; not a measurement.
{"material": "amorphous Si₀.₆Ho₀.₄O₁.₈ on monolayer MoTe₂", "family": "amorphous insulators on monolayer channels", "design": {"channel": "MoTe2", "host": "Si", "guest": "Ho", "share": 0.4, "nitrogen": 0}, "what": "one periodic stack of amorphous Si₀.₆Ho₀.₄O₁.₈ and monolayer MoTe₂, with two interfaces", "formula": "Ho22Mo12H8O103Si33Te24", "method": "A stack is periodic, with one perfect trigonal prismatic sheet of 12 formula units between the two faces of a film of the insulator. The film was melted and quenched alone by the learned potential PET-MAD, with every mass set to 25 u, and four hydrogens on each face, which extra anions balance (two H₂O in an oxide). Restraints kept it within 21 Å, the anions apart, and each hydrogen on an anion near its face. That potential, with D3's dispersion, laid the sheet on the film and set the stack's height. Then r²SCAN+rVV10 relaxed its atoms for up to about eight steps at Γ, and r²SCAN at one other k-point lined up the sheet and the film's middle by the potentials at their atoms. The insulator's edges are medians over 6 cells of the glass alone, which PET-MAD quenched and r²SCAN relaxed. They are from PBE0 with 1/ε∞ of exact exchange, in one snapshot of PET-MAD's zero-point and 300 K vibrations. The sheet is cut from the 2H crystal, as r²SCAN+rVV10 relaxes that. Its edges are the free sheet's in HSE06, each moved as spin–orbit coupling moves r²SCAN's. The code is our DFT code, but for the crystal, the spin–orbit shifts and the glass's ε∞, which are VASP's.", "check_against_measurements": {"summary": "This method failed its check, against 20 barriers for holes by photoemission on MoS₂ and WS₂ of one or more layers. A change of insulator was 1.31 eV off (root mean square), where 0.5 was allowed and predicting no change gives 1.28. The values were 1.0 eV off, and the worst, one each of TiO₂ and ZnO, 2.5 eV. Three changes of channel on silica were 0.95 eV off, against 0.57. Six conduction edges by internal photoemission were from 0.4 eV too low to 1.4 eV too high. These figures are from before hydrogen was tethered to the anions in the melt. The channel's gap, which the barrier for electrons subtracts, is unchecked, as are the density, the permittivity and the bonds.", "properties": {}}, "known_limit": "Where our DFT code holds a lanthanide's 4f shell in the core, it uses pslibrary's PAW files with an added f projector. That projector was set by agreement with VASP, so a repeat in VASP isn't wholly independent.", "caveats": ["The barriers rest on the dipoles of the film's faces, which the potential and the assumed amount of hydrogen set, and the standard errors leave that out. The potential feels no long-range field, and nothing keeps a film unpolarised. So a stack's barriers are for the film's middle, between faces whose own can differ by 2 eV. An insulator that is grown on a sheet may meet it quite differently, and its screening of the sheet's gap isn't included.", "A stack has a gap if r²SCAN gives it over 0.3 eV at its one k-point. The others are averaged in, and the mean is unsound if they are the majority.", "The learned potential treated Ho as Y. DFT has Ho with its 4f shell in the core, so the edges leave out any 4f levels.", "By our own rule, a cell is partly crystallised if its cations' strongest Bragg peak is over half a perfect crystal's. Glassy ones have 0.15 to 0.4 of it, and some lie between.", "The hybrid's gaps of these glasses can miss those of real films by about 2 eV either way. Silica's is 9.9 eV against a measured 8.9 (Afanas'ev and Stesmans, 2000).", "The quick quench leaves defects in some films, such as molecules of water, or silicon with under four anions."], "against_photoemission": "This very pair wasn't compared. In the check's SiO₂ on multilayer MoTe₂, the insulator's conduction edge over the channel's valence edge is 0.28 eV below one group's measured value. This design may miss by another amount.", "this_stack": {"electron_barrier_ev": 2.291, "hole_barrier_ev": 4.049, "r2scan_gap_at_one_k_point_ev": 1.501}, "mean_of_all_stacks": {"electron_barrier_ev": 2.459, "hole_barrier_ev": 3.882, "percent_with_a_gap": 93.75}, "partly_crystallised": false, "strongest_bragg_peak_of_the_cations": 0.216, "closest_pair_across_without_hydrogen": {"atoms": "Te–O", "angstrom": 3.07}, "hydrogens_on_no_anion": 0, "oxygens_with_two_or_more_hydrogens": 0, "silicons_with_under_four_anions": 0, "quench_ps": 13.8, "structure_from_learned_potential": {"lattice_angstrom": [[12.271, 0.0, 0.0], [-6.135, 10.627, 0.0], [0.0, 0.0, 26.48]], "sites_fractional": [["Mo", 0.1679, 0.6521, 0.0646], ["Te", 0.8339, 0.3177, 0.9975], ["Te", 0.8348, 0.319, 0.1334], ["Mo", 0.3363, 0.9839, 0.0669], ["Te", 0.0003, 0.6516, 0.997], ["Te", 0.0017, 0.652, 0.1327], ["Mo", 0.1693, 0.1528, 0.0666], ["Te", 0.8341, 0.8187, 0.9976], ["Te", 0.8352, 0.8183, 0.1327], ["Mo", 0.3325, 0.4832, 0.0648], ["Te", 0.0009, 0.1494, 0.9992], ["Te", 0.0015, 0.1524, 0.134], ["Mo", 0.5008, 0.8199, 0.0656], ["Te", 0.1662, 0.4828, 0.9967], ["Te", 0.1675, 0.4857, 0.1331], ["Mo", 0.5001, 0.3184, 0.0662], ["Te", 0.1723, 0.9864, 0.9996], ["Te", 0.1676, 0.9841, 0.1339], ["Mo", 0.6682, 0.6511, 0.0654], ["Te", 0.3342, 0.3173, 0.9972], ["Te", 0.3343, 0.3197, 0.1343], ["Mo", 0.8339, 0.9848, 0.066], ["Te", 0.5017, 0.6534, 0.9985], ["Te", 0.4984, 0.6497, 0.1316], ["Mo", 0.6682, 0.1517, 0.0656], ["Te", 0.3351, 0.8192, 0.997], ["Te", 0.3333, 0.8156, 0.1343], ["Mo", 0.8344, 0.4854, 0.0653], ["Te", 0.5002, 0.1511, 0.9989], ["Te", 0.5024, 0.1518, 0.1338], ["Mo", 0.0015, 0.8182, 0.065], ["Te", 0.6668, 0.4838, 0.9979], ["Te", 0.6679, 0.4849, 0.1339], ["Mo", 0.0008, 0.3181, 0.0657], ["Te", 0.6682, 0.9854, 0.9975], ["Te", 0.6679, 0.9854, 0.1336], ["O", 0.1844, 0.2629, 0.8061], ["O", 0.7111, 0.9318, 0.3402], ["Si", 0.9098, 0.4362, 0.4631], ["O", 0.6113, 0.6751, 0.7279], ["O", 0.3094, 0.8707, 0.7602], ["O", 0.9027, 0.7472, 0.2507], ["Ho", 0.7938, 0.733, 0.7011], ["Ho", 0.6665, 0.1626, 0.6455], ["Ho", 0.318, 0.756, 0.8285], ["O", 0.0872, 0.5389, 0.332], ["Ho", 0.1686, 0.3802, 0.6634], ["Si", 0.4683, 0.2548, 0.8291], ["O", 0.3181, 0.4323, 0.6094], ["O", 0.5029, 0.1477, 0.8049], ["O", 0.159, 0.3477, 0.4621], ["Si", 0.1693, 0.6034, 0.276], ["Ho", 0.331, 0.9285, 0.4053], ["O", 0.2098, 0.5853, 0.673], ["O", 0.0175, 0.1719, 0.6926], ["O", 0.7104, 0.3851, 0.6397], ["Ho", 0.3955, 0.8138, 0.6992], ["Si", 0.7189, 0.0269, 0.2943], ["Si", 0.4128, 0.1808, 0.5686], ["O", 0.4755, 0.7514, 0.6312], ["O", 0.5391, 0.223, 0.6961], ["O", 0.5036, 0.4099, 0.6586], ["O", 0.8865, 0.4239, 0.8001], ["Ho", 0.8161, 0.6414, 0.4254], ["O", 0.4934, 0.2701, 0.2412], ["O", 0.8464, 0.2532, 0.5924], ["O", 0.8887, 0.124, 0.778], ["O", 0.6828, 0.4749, 0.7236], ["O", 0.4999, 0.1304, 0.5934], ["O", 0.3467, 0.8619, 0.4798], ["O", 0.2926, 0.7947, 0.5954], ["Si", 0.9538, 0.3927, 0.5714], ["O", 0.2729, 0.6002, 0.4736], ["Si", 0.5833, 0.3386, 0.2903], ["O", 0.4835, 0.3381, 0.456], ["O", 0.6498, 0.983, 0.5883], ["O", 0.8153, 0.6346, 0.6256], ["Si", 0.468, 0.5813, 0.8544], ["Si", 0.5756, 0.1161, 0.3474], ["Si", 0.7621, 0.0087, 0.808], ["Ho", 0.1973, 0.3986, 0.866], ["Si", 0.7075, 0.1626, 0.4498], ["O", 0.1946, 0.1007, 0.7001], ["O", 0.409, 0.1337, 0.5102], ["O", 0.9014, 0.4929, 0.5777], ["O", 0.1296, 0.4976, 0.8248], ["Ho", 0.0945, 0.8028, 0.7723], ["O", 0.1762, 0.4814, 0.2583], ["O", 0.3689, 0.1843, 0.8731], ["O", 0.5541, 0.2313, 0.3333], ["O", 0.5399, 0.5753, 0.5835], ["Si", 0.2788, 0.4826, 0.4441], ["O", 0.8736, 0.5427, 0.4728], ["O", 0.0598, 0.9729, 0.8888], ["O", 0.9706, 0.1866, 0.3498], ["Si", 0.533, 0.4884, 0.4599], ["Si", 0.3847, 0.7512, 0.4697], ["O", 0.6263, 0.172, 0.8903], ["O", 0.0199, 0.082, 0.4595], ["O", 0.5939, 0.9533, 0.6795], ["Si", 0.1221, 0.2175, 0.4915], ["O", 0.0633, 0.9547, 0.5289], ["Ho", 0.2407, 0.9768, 0.8728], ["Si", 0.5519, 0.0739, 0.8442], ["O", 0.2672, 0.1103, 0.5878], ["Ho", 0.7228, 0.7079, 0.5657], ["O", 0.9537, 0.9291, 0.7158], ["O", 0.7271, 0.4155, 0.274], ["Si", 0.6014, 0.5661, 0.342], ["O", 0.0839, 0.5979, 0.7502], ["O", 0.5643, 0.6665, 0.322], ["O", 0.1592, 0.7796, 0.8454], ["O", 0.9501, 0.377, 0.51], ["O", 0.2506, 0.2105, 0.4905], ["Ho", 0.4723, 0.7866, 0.3325], ["O", 0.7015, 0.1389, 0.317], ["O", 0.3392, 0.9607, 0.6651], ["Si", 0.3138, 0.3452, 0.7743], ["O", 0.1132, 0.2126, 0.2752], ["O", 0.9419, 0.616, 0.3701], ["O", 0.4472, 0.7863, 0.4144], ["Si", 0.1232, 0.9983, 0.5853], ["O", 0.0292, 0.4936, 0.4243], ["Ho", 0.7825, 0.8072, 0.2899], ["Ho", 0.8989, 0.5845, 0.2885], ["O", 0.039, 0.1949, 0.5406], ["O", 0.8086, 0.2, 0.6991], ["Si", 0.601, 0.3706, 0.6821], ["Ho", 0.767, 0.503, 0.7943], ["Ho", 0.3467, 0.0795, 0.7316], ["O", 0.8859, 0.6931, 0.7672], ["O", 0.0357, 0.0268, 0.6228], ["O", 0.7566, 0.6419, 0.3355], ["O", 0.8004, 0.1026, 0.4475], ["O", 0.6585, 0.5839, 0.492], ["Si", 0.9244, 0.2084, 0.7269], ["Si", 0.5837, 0.7486, 0.7704], ["O", 0.4262, 0.9486, 0.8634], ["O", 0.4619, 0.7692, 0.5226], ["O", 0.2932, 0.3868, 0.7208], ["O", 0.5962, 0.3831, 0.8424], ["Ho", 0.1456, 0.3767, 0.3252], ["O", 0.7871, 0.3124, 0.4391], ["Si", 0.4534, 0.4363, 0.6057], ["O", 0.4585, 0.9757, 0.3387], ["Si", 0.983, 0.1134, 0.2987], ["O", 0.4104, 0.5022, 0.4694], ["Si", 0.6175, 0.8752, 0.6337], ["O", 0.2818, 0.4853, 0.384], ["O", 0.1243, 0.8741, 0.6049], ["O", 0.9028, 0.8472, 0.444], ["O", 0.0266, 0.3592, 0.7405], ["Ho", 0.4767, 0.9673, 0.543], ["Si", 0.0241, 0.4621, 0.7821], ["O", 0.5932, 0.1095, 0.4088], ["O", 0.702, 0.8919, 0.7689], ["Si", 0.0926, 0.6048, 0.688], ["Si", 0.0516, 0.0516, 0.6845], ["Ho", 0.3304, 0.6254, 0.5802], ["O", 0.5092, 0.516, 0.8984], ["O", 0.5958, 0.9339, 0.2602], ["O", 0.8512, 0.0721, 0.2644], ["Ho", 0.8271, 0.1023, 0.5378], ["O", 0.1801, 0.7432, 0.3939], ["O", 0.6643, 0.7882, 0.2259], ["O", 0.5949, 0.5448, 0.4032], ["O", 0.952, 0.9769, 0.3219], ["O", 0.6523, 0.0441, 0.8171], ["O", 0.0355, 0.2191, 0.8813], ["Si", 0.3635, 0.1952, 0.4646], ["O", 0.3822, 0.4645, 0.815], ["Ho", 0.0315, 0.0699, 0.8244], ["O", 0.0926, 0.445, 0.5947], ["O", 0.8331, 0.9873, 0.8534], ["O", 0.6504, 0.1146, 0.5057], ["O", 0.4491, 0.7459, 0.7673], ["O", 0.5351, 0.4317, 0.314], ["O", 0.3222, 0.0984, 0.4191], ["O", 0.72, 0.8273, 0.632], ["O", 0.3645, 0.615, 0.875], ["O", 0.3992, 0.2743, 0.7775], ["O", 0.1412, 0.753, 0.6781], ["O", 0.9467, 0.5288, 0.6707], ["O", 0.8315, 0.9148, 0.5253], ["O", 0.5879, 0.6931, 0.8268], ["O", 0.1753, 0.9975, 0.7988], ["O", 0.4573, 0.3293, 0.5692], ["O", 0.0722, 0.6346, 0.2477], ["Si", 0.8435, 0.5174, 0.6279], ["O", 0.3064, 0.716, 0.2907], ["Si", 0.9541, 0.9441, 0.4916], ["Si", 0.0669, 0.6055, 0.3831], ["Ho", 0.8757, 0.0198, 0.3965], ["Si", 0.2279, 0.8517, 0.6319], ["H", 0.615, 0.8745, 0.2396], ["H", 0.4046, 0.2255, 0.2481], ["H", 0.5918, 0.705, 0.2241], ["H", 0.9767, 0.7971, 0.2307], ["H", 0.5434, 0.4647, 0.8845], ["H", 0.9515, 0.1748, 0.8948], ["H", 0.647, 0.2581, 0.8847], ["H", 0.9924, 0.9391, 0.9131]]}, "structure_after_r2scan": {"lattice_angstrom": [[12.271, 0.0, 0.0], [-6.135, 10.627, 0.0], [0.0, 0.0, 26.48]], "sites_fractional": [["Mo", 0.1628, 0.6271, 0.061], ["Te", 0.8275, 0.294, 0.9926], ["Te", 0.8278, 0.2948, 0.1303], ["Mo", 0.3268, 0.957, 0.0631], ["Te", 0.9933, 0.6261, 0.9935], ["Te", 0.9931, 0.627, 0.1279], ["Mo", 0.1638, 0.1288, 0.0619], ["Te", 0.8262, 0.7935, 0.9922], ["Te", 0.8285, 0.7932, 0.1291], ["Mo", 0.3233, 0.4568, 0.0616], ["Te", 0.9919, 0.1244, 0.9961], ["Te", 0.9929, 0.1265, 0.1289], ["Mo", 0.493, 0.7989, 0.0628], ["Te", 0.1602, 0.4586, 0.9925], ["Te", 0.1591, 0.46, 0.13], ["Mo", 0.4917, 0.2959, 0.0617], ["Te", 0.1659, 0.9619, 0.9949], ["Te", 0.1593, 0.9594, 0.1299], ["Mo", 0.6639, 0.6271, 0.0612], ["Te", 0.326, 0.2944, 0.9925], ["Te", 0.3264, 0.2941, 0.1307], ["Mo", 0.823, 0.9562, 0.0618], ["Te", 0.494, 0.631, 0.9966], ["Te", 0.4929, 0.6261, 0.1278], ["Mo", 0.6637, 0.1292, 0.0612], ["Te", 0.3281, 0.7946, 0.9933], ["Te", 0.3249, 0.7913, 0.1316], ["Mo", 0.8249, 0.4577, 0.0611], ["Te", 0.4924, 0.1264, 0.9953], ["Te", 0.4952, 0.1285, 0.1292], ["Mo", 0.9935, 0.7951, 0.0603], ["Te", 0.6599, 0.4593, 0.9932], ["Te", 0.6605, 0.4602, 0.1299], ["Mo", 0.993, 0.2958, 0.0614], ["Te", 0.6594, 0.9609, 0.9931], ["Te", 0.6616, 0.964, 0.13], ["O", 0.1888, 0.2611, 0.801], ["O", 0.7089, 0.9426, 0.3443], ["Si", 0.9061, 0.4461, 0.4666], ["O", 0.6175, 0.6692, 0.726], ["O", 0.3133, 0.8656, 0.7596], ["O", 0.898, 0.7562, 0.2554], ["Ho", 0.8074, 0.7602, 0.7037], ["Ho", 0.6653, 0.1669, 0.6456], ["Ho", 0.3286, 0.7606, 0.8278], ["O", 0.087, 0.5465, 0.3372], ["Ho", 0.1752, 0.3922, 0.6647], ["Si", 0.4776, 0.2572, 0.8257], ["O", 0.3235, 0.4435, 0.6105], ["O", 0.5116, 0.1491, 0.8013], ["O", 0.1568, 0.3561, 0.4669], ["Si", 0.1658, 0.6109, 0.2807], ["Ho", 0.3286, 0.9366, 0.4073], ["O", 0.2135, 0.5931, 0.6744], ["O", 0.0263, 0.1858, 0.6902], ["O", 0.7111, 0.3913, 0.6414], ["Ho", 0.3973, 0.8143, 0.6983], ["Si", 0.7166, 0.0352, 0.2973], ["Si", 0.4112, 0.1861, 0.57], ["O", 0.4803, 0.7563, 0.6305], ["O", 0.5382, 0.2196, 0.6943], ["O", 0.5041, 0.4115, 0.6615], ["O", 0.8879, 0.4321, 0.7999], ["Ho", 0.813, 0.6507, 0.4276], ["O", 0.4981, 0.2833, 0.2432], ["O", 0.8418, 0.2583, 0.5929], ["O", 0.8898, 0.1263, 0.7743], ["O", 0.6793, 0.4628, 0.7287], ["O", 0.4958, 0.1317, 0.594], ["O", 0.3491, 0.872, 0.4813], ["O", 0.2926, 0.7928, 0.5973], ["Si", 0.9521, 0.3989, 0.5741], ["O", 0.272, 0.6086, 0.4768], ["Si", 0.582, 0.3482, 0.2937], ["O", 0.4817, 0.347, 0.4577], ["O", 0.6502, 0.9894, 0.5883], ["O", 0.8203, 0.6445, 0.6306], ["Si", 0.4727, 0.5803, 0.8529], ["Si", 0.5725, 0.1244, 0.3495], ["Si", 0.7668, 0.004, 0.8026], ["Ho", 0.2005, 0.392, 0.8631], ["Si", 0.7069, 0.1723, 0.452], ["O", 0.2059, 0.1165, 0.6996], ["O", 0.4077, 0.1416, 0.5112], ["O", 0.9044, 0.5027, 0.5818], ["O", 0.1257, 0.4884, 0.826], ["Ho", 0.1035, 0.8015, 0.774], ["O", 0.172, 0.4885, 0.263], ["O", 0.3764, 0.1847, 0.8688], ["O", 0.5481, 0.238, 0.3361], ["O", 0.5485, 0.5818, 0.5874], ["Si", 0.2767, 0.4894, 0.4479], ["O", 0.8694, 0.5525, 0.476], ["O", 0.0627, 0.9637, 0.8788], ["O", 0.9662, 0.1938, 0.3537], ["Si", 0.5316, 0.4973, 0.463], ["Si", 0.3842, 0.7594, 0.4709], ["O", 0.6402, 0.1714, 0.8852], ["O", 0.0176, 0.0893, 0.4617], ["O", 0.5929, 0.9585, 0.6792], ["Si", 0.1198, 0.2237, 0.4943], ["O", 0.0605, 0.9599, 0.5306], ["Ho", 0.25, 0.9807, 0.871], ["Si", 0.5597, 0.0735, 0.8403], ["O", 0.265, 0.1167, 0.5889], ["Ho", 0.7285, 0.7131, 0.5693], ["O", 0.9663, 0.9554, 0.7236], ["O", 0.7276, 0.4258, 0.2803], ["Si", 0.5994, 0.5769, 0.3451], ["O", 0.0906, 0.6028, 0.7523], ["O", 0.5637, 0.6782, 0.3249], ["O", 0.1696, 0.7817, 0.8453], ["O", 0.9472, 0.3858, 0.5126], ["O", 0.2484, 0.217, 0.492], ["Ho", 0.4716, 0.7974, 0.3339], ["O", 0.6975, 0.1476, 0.3184], ["O", 0.3376, 0.9603, 0.6659], ["Si", 0.321, 0.3465, 0.7715], ["O", 0.1123, 0.2209, 0.2807], ["O", 0.9395, 0.6248, 0.3737], ["O", 0.4438, 0.7913, 0.4153], ["Si", 0.1233, 0.0006, 0.5866], ["O", 0.0269, 0.5038, 0.4286], ["Ho", 0.779, 0.8163, 0.2929], ["Ho", 0.8965, 0.5961, 0.2924], ["O", 0.0357, 0.1979, 0.5435], ["O", 0.8112, 0.205, 0.6966], ["Si", 0.6002, 0.3695, 0.6844], ["Ho", 0.7735, 0.5157, 0.7954], ["Ho", 0.3488, 0.0795, 0.7317], ["O", 0.8946, 0.7041, 0.7639], ["O", 0.0344, 0.0207, 0.6267], ["O", 0.755, 0.6541, 0.3396], ["O", 0.8022, 0.1147, 0.4503], ["O", 0.6579, 0.5918, 0.495], ["Si", 0.9273, 0.2152, 0.7248], ["Si", 0.5869, 0.7441, 0.7671], ["O", 0.4324, 0.9512, 0.8606], ["O", 0.4636, 0.7782, 0.5234], ["O", 0.3027, 0.3983, 0.7198], ["O", 0.6034, 0.3855, 0.84], ["Ho", 0.1418, 0.3838, 0.3289], ["O", 0.784, 0.3224, 0.442], ["Si", 0.457, 0.4428, 0.6089], ["O", 0.4559, 0.9829, 0.3417], ["Si", 0.9807, 0.1209, 0.3027], ["O", 0.4086, 0.5102, 0.4739], ["Si", 0.6201, 0.8827, 0.6337], ["O", 0.2791, 0.4889, 0.3878], ["O", 0.1293, 0.8767, 0.6026], ["O", 0.8999, 0.8537, 0.4463], ["O", 0.0269, 0.3654, 0.7394], ["Ho", 0.4791, 0.975, 0.5438], ["Si", 0.0246, 0.4644, 0.7831], ["O", 0.5934, 0.1178, 0.4107], ["O", 0.7093, 0.8869, 0.7623], ["Si", 0.0938, 0.6086, 0.69], ["Si", 0.062, 0.0667, 0.6864], ["Ho", 0.3349, 0.6337, 0.5799], ["O", 0.5199, 0.5202, 0.8965], ["O", 0.5939, 0.9394, 0.2635], ["O", 0.8495, 0.0792, 0.2682], ["Ho", 0.8254, 0.1094, 0.5389], ["O", 0.1778, 0.7521, 0.3981], ["O", 0.6712, 0.8028, 0.2275], ["O", 0.5923, 0.5566, 0.4066], ["O", 0.9476, 0.984, 0.3263], ["O", 0.6515, 0.0314, 0.8129], ["O", 0.0443, 0.2085, 0.8759], ["Si", 0.3622, 0.2034, 0.4659], ["O", 0.3874, 0.4596, 0.8149], ["Ho", 0.0365, 0.0654, 0.8165], ["O", 0.0904, 0.4479, 0.5974], ["O", 0.8403, 0.9792, 0.8459], ["O", 0.6485, 0.1217, 0.5076], ["O", 0.4549, 0.7457, 0.764], ["O", 0.5345, 0.4419, 0.3178], ["O", 0.3212, 0.1063, 0.4204], ["O", 0.7256, 0.8384, 0.6334], ["O", 0.3673, 0.6131, 0.8714], ["O", 0.4067, 0.2755, 0.774], ["O", 0.1368, 0.7551, 0.6787], ["O", 0.9463, 0.5303, 0.675], ["O", 0.8299, 0.9228, 0.5277], ["O", 0.5912, 0.6923, 0.824], ["O", 0.1917, 0.999, 0.7945], ["O", 0.4571, 0.3349, 0.5716], ["O", 0.0681, 0.6426, 0.2536], ["Si", 0.8448, 0.5243, 0.6322], ["O", 0.3031, 0.7235, 0.2954], ["Si", 0.9515, 0.9514, 0.4937], ["Si", 0.0645, 0.6144, 0.3869], ["Ho", 0.8727, 0.0267, 0.3991], ["Si", 0.2274, 0.8514, 0.6326], ["H", 0.6164, 0.8827, 0.2421], ["H", 0.4082, 0.2367, 0.2473], ["H", 0.6039, 0.7228, 0.2156], ["H", 0.9631, 0.7976, 0.2305], ["H", 0.5518, 0.4672, 0.8827], ["H", 0.9663, 0.1657, 0.8942], ["H", 0.6635, 0.2586, 0.8813], ["H", 0.9979, 0.9359, 0.9041]]}, "definitions": "The barrier for holes is the channel's valence edge less the insulator's, and that for electrons is the insulator's conduction edge less the channel's. By our own rule, the glass's valence edge passes over one filled level for every 20 anions, which in oxides usually puts it 0.2 to 0.7 eV under the highest, and with nitrogen can put it further. Its conduction edge passes over up to as many empty levels that are spread over fewer than ten atoms.", "run_times": ["r²SCAN and HSE06 on the channel in our DFT code, 2 runs (3 to 12 atoms): 17 to 235 s each on 16 vCPUs (AMD EPYC, Intel Xeon).", "melt, quench and vibrations of the glass with PET-MAD, 6 runs (112 atoms): 2,403 to 2,603 s each on 4 vCPUs (AMD EPYC).", "r²SCAN relaxation of the glass in our DFT code, 6 runs (112 atoms): 119 to 552 s each on 16 vCPUs (AMD EPYC, Intel Xeon).", "levels of the glass in our DFT code, once with HSE06 and twice with dielectric-dependent PBE0, 6 runs (112 atoms): 223 to 451 s each on 16 vCPUs (AMD EPYC, Intel Xeon).", "melt and quench of the film with PET-MAD, 16 runs (166 atoms): 2,408 to 3,387 s each on 4 vCPUs (AMD EPYC).", "relaxation of the sheet on the film with PET-MAD and D3, 16 runs (202 atoms): 438 to 1,472 s each on 4 vCPUs (AMD EPYC).", "r²SCAN+rVV10 relaxation of the stack in our DFT code, 16 runs (202 atoms): 120 to 511 s each on 16 vCPUs (AMD EPYC, Intel Xeon)."]}